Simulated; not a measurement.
{"formula": "BaCa3Ni2", "space_group": "C2/m", "property": "one free layer's structure and bands, and the energy to peel it off the crystal", "method": {"name": "r²SCAN+rVV10", "program": "dft", "known_error": "Layers with moments or a Hubbard U are all but untested against measurement, and in our tests of r²SCAN+rVV10 on others its exfoliation energies lay within the wide scatter of measurements for three crystals and 35% under the one measurement for a fourth, and of gapless layers only graphene has been compared, whose work function it put 0.3 eV too low."}, "notes": ["The layer's values leave out spin–orbit coupling.", "The free layer keeps the order of spins that it has within the crystal, and no other was tried.", "r²SCAN can give a metal moments that the real one lacks, so the layer's may be false, and so may the bands that it has with them.", "The layer was relaxed with about 14 Å of vacuum between its images, keeping its symmetry, and wasn't tested for distortions or unstable vibrations. Its cell is converged to about 0.3% by its stress, with any steps made between relaxations in fixed cells.", "The space group and the ground state are the bulk crystal's, as are the sizes of the errors in the later notes, though their warnings about the method hold for the layer too."], "caution": "Some of these results are doubtful; see the notes after them.", "structure": {"free_layer": {"layer_group_in_its_standard_setting": "p2_1/m11", "cell": {"a": 4.129, "b": 12.269, "gamma": 90.0}, "columns": ["element", "x", "y", "height_Å"], "atoms": [["Ba", 0.75, 0.3284, -1.81], ["Ba", 0.25, 0.6716, 1.81], ["Ca", 0.25, 0.0273, -2.358], ["Ca", 0.25, 0.5991, -2.081], ["Ca", 0.75, 0.8181, -0.742], ["Ca", 0.25, 0.182, 0.742], ["Ca", 0.75, 0.4009, 2.081], ["Ca", 0.75, 0.9727, 2.358], ["Ni", 0.75, 0.0432, -0.339], ["Ni", 0.75, 0.5517, -0.108], ["Ni", 0.25, 0.4483, 0.108], ["Ni", 0.25, 0.9568, 0.339]], "relaxed_in": "r²SCAN+rVV10"}, "bulk_crystal": {"cell": {"a": 17.771, "b": 4.051, "c": 12.675, "beta": 123.86}, "sites": [["Ba", "4i", 0.1567, 0, 0.246], ["Ca", "4i", 0.157, 0, 0.7587], ["Ca", "4i", 0.4068, 0, 0.5453], ["Ca", "4i", 0.4073, 0, 0.0631], ["Ni", "4i", 0.2389, 0, 0.0316], ["Ni", "4i", 0.2374, 0, 0.5346]], "relaxed_in": "r²SCAN+rVV10", "starting_structure": "a calculated one from the Alexandria database"}}, "values": {"exfoliation_energy_meV_per_Å2": 56.0, "exfoliation_energy_meV_per_atom": 240, "layer_band_gap_eV": 0.0, "layer_states_at_fermi_level_per_eV_per_atom": 0.61, "layer_work_function_eV": 2.96, "layer_magnetic_order": "ferromagnetic", "layer_net_moment_μB_per_formula_unit": 0.36, "layer_thickness_between_outermost_nuclei_Å": 4.72, "layer_strain_when_freed_percent": {"least": -3.2, "greatest": 1.9}, "layer_spacing_in_the_crystal_Å": 7.38, "shortest_contact_between_layers_Å": 4.07}, "ground_state": {"method": "r²SCAN+rVV10", "program": "dft", "energy_above_hull_meV_per_atom": 59, "magnetic_order": "ferromagnetic", "kind_of_order_is_decided_in_this_method": false}, "notes_on_the_results": {"notes": ["Those differ slightly, which adds to the error of any difference between the runs, and can by itself fail a check.", "The layer changes its shape when it's freed, with atoms moving by up to 0.7 Å.", "The shortest contact between the crystal's layers is Ca–Ca, which may be partly a chemical bond, unlike those in the van der Waals crystals of our tests.", "The remaining notes are on the crystal's structure and ground state.", "The magnetic order is undecided, since the lowest states are too close to rank with confidence. DFT often gives a metal weak moments that the real one lacks, so this one's may not be real."]}, "run_times": {"this_property": ["r²SCAN+rVV10 single point, 7 runs (12 atoms, 630 k-points, spin-polarised): 3.7 to 13 min each on 16 vCPUs, summing to 58 min.", "r²SCAN+rVV10 single point, 2 runs (12 atoms, 70 k-points, spin-polarised, cell with vacuum): 2.6 to 24 min each on 16 vCPUs.", "r²SCAN+rVV10 relaxation in a fixed cell, 9 runs (12 atoms, 70 k-points, spin-polarised, cell with vacuum): from 9.2 min (3 steps) to 24 min (6 steps) on 16 vCPUs, summing to 2.0 h.", "r²SCAN+rVV10 relaxation in a fixed cell (12 atoms, 70 k-points, spin-polarised, cell with vacuum, 9 steps): 45 min on 32 vCPUs (Intel Xeon).", "r²SCAN+rVV10 relaxation in a fixed cell, with its SCF unconverged (12 atoms, 70 k-points, spin-polarised, cell with vacuum): 5.4 min on 16 vCPUs (AMD EPYC).", "r²SCAN+rVV10 single point with band energies (12 atoms, 70 k-points, bands at 88 k-points, spin-polarised, cell with vacuum): 17 min on 16 vCPUs (AMD EPYC).", "Together these used 85 vCPU-hours."]}}